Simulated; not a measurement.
{"material": "Cr(110) on La₂SiO₅(−101) (X1 oxyorthosilicate structure)", "family": "metal films on oxides and halides", "design": {"metal": "Cr(110)", "substrate": "La2SiO5(-101)"}, "interface": "Cr(110) on La₂SiO₅(−101) (X1 oxyorthosilicate structure)", "metal_structure": "bcc", "model": "A clean film on a clean face, at 0 K. It is strained to a common cell with at least six of its atoms to a layer, and never to a smaller one or a multiple of that, even where the two lattices match, so it usually meets the face at many different sites. The work of adhesion is the work to part them, or twice the metal's surface energy if that is less. The contact angle follows from it by the Young–Dupré equation.", "method": "r²SCAN+rVV10 with PAW at 450 eV, in our DFT code. The learned potential PET-MAD searched for the face's reconstruction and the film's placing, and DFT relaxed the lowest that it found, with the ceramic's lower half held and the film's outer layers rigid. There is no dipole correction. Each material's crystal and surface energy, and an insulator's band edges, were calculated once beforehand, and aren't among this design's timed runs.", "check_against_measurements": {"summary": "The work of adhesion was compared with published wetting, mostly read at second hand (Harding 1970, Ogino 1973, Li 1992, Gladkikh 2015, and others). Nearly all is of liquid drops, whose works were divided by 0.78, the median ratio of the liquids' measured tensions to the calculated surface energies. On 46 pairs, changes were 0.73 J/m² off, against 0.84 for predicting none, but changes of substrate alone were no better than predicting none, and Fe, Co and Ni on silica came out about 1 J/m² too low. So the least change is supported only for a change of metal. A single contact angle, fitted to all pairs, does better, at 0.60. Pairs that reacted in the laboratory were left out, though some are allowed here, such as Ti on MgO. The angle was not scored, and the height and the barrier are unchecked. Three pairs that were found later, on Y₂O₃ and BaTiO₃, were missed by 0.4 to 0.6 J/m², and leave those figures nearly as they are. Only 16 of the listed crystals were compared, so the rest are unchecked, as are films of Sb, Bi and compounds.", "properties": {"work of adhesion": {"bar": "missed, with an error in a change of 0.73 J/m² where at most 0.45 was allowed, and 73% of signs right where 80% were needed", "least_change_taken_as_resolved": "0.8 J/m²"}}, "failed": {"a work of adhesion's change between two substrates": "an error in a change of 0.68 J/m², against a bar of 0.45 and 0.60 for predicting no change"}}, "warnings": ["This method makes chromium far too magnetic, with 2.4 to 2.8 μB inside test films and a lattice constant of 2.945 Å in our DFT code, and 2.7 μB and 2.950 Å for the crystal in VASP, against a measured 0.62 μB and 2.884 Å (as quoted by Harris-Lee et al. 2021, arXiv:2103.02532). Held nonmagnetic, in cells of other strains, its surface energy was a quarter higher, and its work to part about 0.1 J/m² higher on three oxides and 1.0 higher on one nitride. So its values needn't be real chromium's.", "The pair was screened for reactions by a potential with no spin, which can miss this metal's."], "work_of_adhesion_J_per_m2": 1.5, "work_to_part_J_per_m2": 1.5, "work_to_part_before_sides_relax_J_per_m2": 2.36, "work_to_part_by_PET_MAD_J_per_m2": 1.29, "given_back_as_sides_relax_J_per_m2": {"film": 0.14, "ceramic": 0.72}, "contact_angle_degrees": 121, "metal_surface_energy_J_per_m2": 3.13, "ceramic_surface_energy_mean_of_both_faces_J_per_m2": 0.92, "first_layer_above_highest_ceramic_atom_angstrom": 1.47, "first_layer_to_nearest_ceramic_atom": {"Cr–O": {"least_angstrom": 1.97, "mean_angstrom": 2.5, "film_atoms": 12, "film_atoms_near_the_least": 8, "near_means_within_angstrom": 0.35}, "Cr–La": {"least_angstrom": 2.97, "mean_angstrom": 3.38, "film_atoms": 12, "film_atoms_near_the_least": 5, "near_means_within_angstrom": 0.35}, "Cr–Si": {"least_angstrom": 3.08, "mean_angstrom": 3.82, "film_atoms": 12, "film_atoms_near_the_least": 4, "near_means_within_angstrom": 0.35}}, "in_the_top_angstrom_of_a_cell_of_the_bare_face": "5 O and 2 La", "area_angstrom2": 72.4, "film_principal_strains": [0.0345, -0.0488], "angle_as_laid_between_film_shortest_in_plane_bond_and_face_shortest_repeat_degrees": 18.0, "k_mesh": [4, 3, 1], "electron_barrier_with_HSE06_edges_eV": 2.05, "ceramic_HSE06_gap_on_its_mesh_eV": 6.28, "barrier_range_over_the_middle_atoms_eV": 0.71, "barrier_definition": "The bulk's HSE06 conduction edge, lined up on the electrostatic potential at the slab's middle atoms, less the slab's r²SCAN+rVV10 Fermi level. The range is the span of those atoms' line-ups. That span is between single sites of a thin, relaxed slab, and isn't the mean's error. In 173 test designs the innermost atoms alone moved the mean by at most about 0.25 eV.", "bulk_HSE06_and_r2SCAN_edges_seconds_on_16_CPUs": 377, "crystals": ["La₂SiO₅ is indexed in P21/c, with a = 9.288 Å, b = 7.463 Å, c = 7.031 Å, β = 108.5°, as DFT relaxed it. It started from the Materials Project's entry mp-5152, which PET-MAD relaxed first."], "structure_relaxed_by_PET_MAD": {"cell_angstrom": [[0.0, 7.463, 0.0], [-9.705, 0.0, 0.0], [0.0, 0.0, 30.515]], "elements": ["O", "O", "O", "O", "O", "La", "La", "Si", "Si", "La", "La", "O", "O", "O", "O", "O", "O", "O", "O", "O", "O", "La", "La", "Si", "Si", "La", "La", "O", "O", "O", "O", "O", "O", "O", "O", "O", "O", "La", "La", "Si", "Si", "La", "La", "O", "O", "O", "O", "O", "O", "O", "O", "O", "O", "La", "La", "Si", "Si", "La", "La", "O", "O", "O", "O", "O", "Cr", "Cr", "Cr", "Cr", "Cr", "Cr", "Cr", "Cr", "Cr", "Cr", "Cr", "Cr", "Cr", "Cr", "Cr", "Cr", "Cr", "Cr", "Cr", "Cr", "Cr", "Cr", "Cr", "Cr", "Cr", "Cr", "Cr", "Cr", "Cr", "Cr", "Cr", "Cr", "Cr", "Cr", "Cr", "Cr", "Cr", "Cr", "Cr", "Cr", "Cr", "Cr", "Cr", "Cr", "Cr", "Cr", "Cr", "Cr"], "positions_angstrom": [[-1.15, 0.616, 5.5], [-4.599, 3.894, 5.762], [-7.136, 2.738, 5.928], [-2.465, 5.598, 6.047], [-7.154, 6.542, 6.165], [-2.511, 2.685, 6.361], [-8.574, 0.905, 6.425], [-1.699, 6.926, 6.542], [-5.698, 3.066, 6.633], [-8.412, 4.7, 6.858], [-4.842, 6.151, 6.825], [-0.263, 2.878, 7.126], [-4.922, 1.775, 7.206], [-0.341, 6.518, 7.402], [-2.771, 0.322, 7.454], [-6.142, 4.211, 7.765], [-2.663, 3.203, 8.635], [-6.057, 7.144, 8.937], [-8.469, 0.986, 8.927], [-3.936, 5.603, 9.116], [-8.627, 4.664, 9.195], [-3.975, 1.092, 9.443], [-0.358, 2.798, 9.576], [-3.194, 4.318, 9.734], [-7.126, 0.577, 9.789], [-0.274, 6.537, 9.946], [-6.35, 4.889, 10.086], [-1.666, 0.945, 10.34], [-6.379, 1.868, 10.385], [-1.83, 4.703, 10.556], [-4.241, 3.455, 10.637], [-7.688, 6.955, 10.896], [-4.184, 0.563, 11.917], [-7.552, 4.03, 12.108], [-0.209, 2.698, 12.158], [-5.443, 5.651, 12.429], [-0.418, 6.521, 12.404], [-5.427, 2.603, 12.716], [-1.831, 0.942, 12.743], [-4.647, 6.905, 13.028], [-8.586, 3.142, 13.004], [-1.75, 4.638, 13.083], [-7.855, 6.335, 13.243], [-3.207, 2.817, 13.577], [-7.761, 1.919, 13.646], [-3.231, 6.483, 13.74], [-5.582, 0.261, 14.1], [-9.205, 4.242, 14.06], [-5.611, 3.055, 15.261], [-8.925, 7.348, 15.215], [-1.669, 1.109, 15.317], [-7.014, 5.413, 15.451], [-1.9, 4.635, 15.535], [-6.954, 1.135, 16.01], [-3.241, 2.858, 16.033], [-6.123, 4.318, 16.198], [-0.316, 0.689, 16.125], [-3.138, 6.53, 16.279], [-9.365, 4.782, 16.419], [-4.393, 0.692, 17.634], [-9.227, 1.973, 16.745], [-4.731, 4.856, 16.826], [-7.078, 3.572, 17.321], [-0.849, 6.903, 17.036], [-1.684, 2.237, 19.172], [-6.564, 2.357, 19.034], [-3.254, -0.18, 19.146], [-9.744, 4.612, 19.274], [-8.028, -0.333, 19.116], [-4.659, 4.656, 18.894], [-2.524, 4.622, 19.143], [-7.476, 4.651, 19.055], [-4.17, 2.177, 19.005], [-1.038, -0.419, 18.96], [-9.138, 2.142, 18.873], [-5.764, -0.067, 19.008], [-3.335, 3.447, 21.018], [-8.137, 3.438, 20.981], [-4.968, 0.98, 20.949], [-1.706, 5.958, 20.996], [-9.771, 0.951, 20.923], [-6.524, 5.912, 20.938], [-0.87, 3.421, 21.016], [-5.732, 3.474, 20.928], [-2.509, 0.96, 20.978], [-8.961, 5.989, 20.999], [-7.372, 1.002, 20.925], [-4.132, 5.942, 20.921], [-1.696, 2.211, 22.932], [-6.549, 2.211, 22.932], [-3.314, -0.277, 22.932], [-9.784, 4.698, 22.932], [-8.166, -0.277, 22.932], [-4.931, 4.698, 22.932], [-2.505, 4.698, 22.932], [-7.357, 4.698, 22.932], [-4.122, 2.211, 22.932], [-0.888, -0.277, 22.932], [-8.975, 2.211, 22.932], [-5.74, -0.277, 22.932], [-3.314, 3.454, 25.015], [-8.166, 3.454, 25.015], [-4.931, 0.967, 25.015], [-1.696, 5.942, 25.015], [-9.784, 0.967, 25.015], [-6.549, 5.942, 25.015], [-0.888, 3.454, 25.015], [-5.74, 3.454, 25.015], [-2.505, 0.967, 25.015], [-8.975, 5.942, 25.015], [-7.357, 0.967, 25.015], [-4.122, 5.942, 25.015]]}, "structure_relaxed_by_DFT": {"cell_angstrom": [[0.0, 7.463, 0.0], [-9.705, 0.0, 0.0], [0.0, 0.0, 30.515]], "elements": ["O", "O", "O", "O", "O", "La", "La", "Si", "Si", "La", "La", "O", "O", "O", "O", "O", "O", "O", "O", "O", "O", "La", "La", "Si", "Si", "La", "La", "O", "O", "O", "O", "O", "O", "O", "O", "O", "O", "La", "La", "Si", "Si", "La", "La", "O", "O", "O", "O", "O", "O", "O", "O", "O", "O", "La", "La", "Si", "Si", "La", "La", "O", "O", "O", "O", "O", "Cr", "Cr", "Cr", "Cr", "Cr", "Cr", "Cr", "Cr", "Cr", "Cr", "Cr", "Cr", "Cr", "Cr", "Cr", "Cr", "Cr", "Cr", "Cr", "Cr", "Cr", "Cr", "Cr", "Cr", "Cr", "Cr", "Cr", "Cr", "Cr", "Cr", "Cr", "Cr", "Cr", "Cr", "Cr", "Cr", "Cr", "Cr", "Cr", "Cr", "Cr", "Cr", "Cr", "Cr", "Cr", "Cr", "Cr", "Cr"], "positions_angstrom": [[-1.15, 0.616, 5.5], [-4.599, 3.894, 5.762], [-7.136, 2.738, 5.928], [-2.465, 5.598, 6.047], [-7.154, 6.542, 6.165], [-2.511, 2.685, 6.361], [-8.574, 0.905, 6.425], [-1.699, 6.926, 6.542], [-5.698, 3.066, 6.633], [-8.412, 4.7, 6.858], [-4.842, 6.151, 6.825], [-0.263, 2.878, 7.126], [-4.922, 1.775, 7.206], [-0.341, 6.518, 7.402], [-2.771, 0.322, 7.454], [-6.142, 4.211, 7.765], [-2.663, 3.203, 8.635], [-6.057, 7.144, 8.937], [-8.469, 0.986, 8.927], [-3.936, 5.603, 9.116], [-8.627, 4.664, 9.195], [-3.975, 1.092, 9.443], [-0.358, 2.798, 9.576], [-3.194, 4.318, 9.734], [-7.126, 0.577, 9.789], [-0.274, 6.537, 9.946], [-6.35, 4.889, 10.086], [-1.666, 0.945, 10.34], [-6.379, 1.868, 10.385], [-1.83, 4.703, 10.556], [-4.241, 3.455, 10.637], [-7.688, 6.955, 10.896], [-4.182, 0.533, 11.884], [-7.533, 4.01, 12.086], [-0.193, 2.667, 12.119], [-5.443, 5.621, 12.4], [-0.417, 6.514, 12.379], [-5.421, 2.574, 12.72], [-1.83, 0.93, 12.739], [-4.633, 6.87, 12.998], [-8.567, 3.106, 12.974], [-1.726, 4.608, 13.083], [-7.84, 6.321, 13.237], [-3.19, 2.8, 13.569], [-7.734, 1.873, 13.594], [-3.214, 6.451, 13.706], [-5.548, 0.226, 14.087], [-9.188, 4.201, 14.032], [-5.59, 3.001, 15.235], [-8.889, 7.313, 15.2], [-1.624, 1.118, 15.248], [-6.977, 5.375, 15.366], [-1.877, 4.644, 15.503], [-6.878, 1.057, 16.031], [-3.196, 2.86, 16.059], [-6.1, 4.284, 16.134], [-0.279, 0.698, 16.07], [-3.111, 6.548, 16.222], [-9.316, 4.817, 16.379], [-4.38, 0.644, 17.583], [-9.174, 1.978, 16.679], [-4.718, 4.855, 16.77], [-7.052, 3.61, 17.305], [-0.851, 6.952, 17.02], [-1.759, 2.243, 19.182], [-6.603, 2.381, 19.017], [-3.304, -0.249, 19.17], [-9.83, 4.689, 19.299], [-8.174, -0.253, 19.108], [-4.838, 4.744, 18.91], [-2.493, 4.707, 19.15], [-7.45, 4.764, 19.031], [-4.197, 2.15, 19.026], [-0.935, -0.312, 18.976], [-9.121, 2.204, 18.818], [-5.772, -0.123, 19.0], [-3.362, 3.495, 21.202], [-8.179, 3.476, 21.199], [-4.983, 1.021, 21.184], [-1.734, 5.985, 21.232], [-9.807, 0.989, 21.185], [-6.56, 5.974, 21.149], [-0.908, 3.45, 21.234], [-5.759, 3.51, 21.146], [-2.53, 0.981, 21.206], [-8.998, 5.988, 21.213], [-7.4, 1.022, 21.149], [-4.16, 5.983, 21.176], [-1.725, 2.243, 23.296], [-6.577, 2.243, 23.296], [-3.342, -0.244, 23.296], [-9.812, 4.731, 23.296], [-8.195, -0.244, 23.296], [-4.96, 4.731, 23.296], [-2.534, 4.731, 23.296], [-7.386, 4.731, 23.296], [-4.151, 2.243, 23.296], [-0.916, -0.244, 23.296], [-9.003, 2.243, 23.296], [-5.768, -0.244, 23.296], [-3.342, 3.487, 25.378], [-8.195, 3.487, 25.378], [-4.96, 1.0, 25.378], [-1.725, 5.975, 25.378], [-9.812, 1.0, 25.378], [-6.577, 5.975, 25.378], [-0.916, 3.487, 25.378], [-5.768, 3.487, 25.378], [-2.534, 1.0, 25.378], [-9.003, 5.975, 25.378], [-7.386, 1.0, 25.378], [-4.151, 5.975, 25.378]]}, "notes_on_the_results": {"warnings": ["The ceramic's top, from which the height is taken, is at its highest O, and 0.36 Å above the bare face's. Of the atoms in its outer 1 Å, 2 of 5 O have risen by 0.35 to 1.03 Å and 1 of 5 O has sunk by 0.21 Å. The rest have kept their heights within 0.1 Å."]}, "run_times": ["search of a film's placings with PET-MAD (112 atoms): 115 s on 16 vCPUs (AMD EPYC).", "r²SCAN+rVV10 relaxation of a slab in our DFT code (112 atoms): 1,219 s on 60 vCPUs (AMD EPYC).", "r²SCAN+rVV10 relaxation of a slab in our DFT code, 6 runs (48 to 64 atoms): 74 to 550 s each on 16 vCPUs (AMD EPYC, Intel Xeon).", "r²SCAN+rVV10 levels of a slab in our DFT code (112 atoms): 169 s on 60 vCPUs (Intel Xeon)."]}